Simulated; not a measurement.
{"formula": "SnS2", "space_group": "R-3m", "property": "core-level binding energy in X-ray photoemission", "of": {"line": "Sn 3d5/2"}, "method": {"name": "HSE06 without the valence electrons' spin–orbit coupling, with a core electron taken out of one atom in a supercell of 81 atoms, and the valence electrons relaxed (ΔSCF)", "program": "dft", "known_error": "In our tests without moments, this calculation in HSE06 put 15 measured lines of elements past Ti too low by 0.4 to 2.8 eV, so only differences between one element's crystals should be set against measurements."}, "notes": ["The hole leaves the supercell charged. The DFT code adds 0.19 eV for its periodic images, with the electrons' permittivity of 5.1 to 7.5 that it gives in r²SCAN.", "Counted from the valence band's top, an energy tells as much of that top as of the atom's charge, and a spectrum that is counted from the Fermi level would lie higher.", "The sites of Sn are numbered as the structure lists them, and a value without a site is the mean over its atoms.", "The energies are the calculation's own, with no measured line to set their scale. In the supercell, the DFT code's search for a lower state of the electrons was off. Satellites, vibrations and surfaces are left out.", "The remaining notes are on the crystal's structure and ground state.", "The gap in r²SCAN+rVV10 is typically 20 to 30% too narrow, by our tests."], "values": {"binding_energy_from_the_valence_band_top_eV": 482.01, "binding_energy_from_the_valence_band_top_by_site_eV": {"Sn1": 482.0, "Sn2": 482.01}, "counted_from": "the valence band's top"}, "structure": {"cell": {"a": 3.661, "c": 53.699}, "sites": [["Sn", "3a", 0, 0, 0], ["Sn", "6c", 0, 0, 0.4445], ["S", "6c", 0, 0, 0.1385], ["S", "6c", 0, 0, 0.2494], ["S", "6c", 0, 0, 0.3606]], "relaxed_in": "r²SCAN+rVV10", "starting_structure": "a calculated one from the Materials Cloud three-dimensional crystals database, as copied in the data set Massive Atomic Diversity"}, "ground_state": {"method": "r²SCAN+rVV10", "program": "dft", "energy_above_hull_meV_per_atom": 0, "magnetic_order": "none"}, "notes_on_the_results": {"notes": ["The same calculation in plain r²SCAN gives a mean of 484.83 eV. Part of that difference is the core's own, and alike in all of the element's crystals."]}, "run_times": {"this_property": ["HSE06 single point (9 atoms, 36 k-points): 8 s on 16 vCPUs (AMD EPYC).", "r²SCAN DFPT permittivity and Born charges with their ground state (9 atoms, 121 k-points, further k-points of its own for the field's response): 15 s on 16 vCPUs (AMD EPYC).", "pydefect, image-charge correction: 1 s on 4 vCPUs (AMD EPYC).", "HSE06 ΔSCF core-level binding energy from a ground state and a spin-polarised core-hole run, 2 runs (81 atoms, 4 k-points): 19 to 20 min each on 32 vCPUs (AMD EPYC).", "r²SCAN+rVV10 single point (9 atoms, 36 k-points): 11 s on 4 vCPUs (Intel Xeon).", "r²SCAN single point (9 atoms, 36 k-points): 9 s on 4 vCPUs (Intel Xeon).", "r²SCAN ΔSCF core-level binding energy from a ground state and a spin-polarised core-hole run, 2 runs (81 atoms, 4 k-points): 49 to 67 s each on 16 vCPUs (AMD EPYC).", "Together these used 21 vCPU-hours."]}}